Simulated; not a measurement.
{"formula": "Ti2Co2Ni", "space_group": "Cmcm", "property": "electric field gradients and quadrupole couplings", "method": {"name": "r²SCAN", "program": "our DFT code", "known_error": "In our tests on 74 crystals, none a known magnet or with a U, 83 quadrupole couplings lay typically 10% from the measured ones, but small ones can be far off, and in four salts with nearly degenerate d orbitals Fe's Mössbauer splittings were mostly 1.6 to 3 times too large."}, "notes": ["The gradients are for atoms at rest. Vzz is the tensor's principal value of largest size. A coupling is the size of eQVzz/h, for the isotope's tabulated quadrupole moment Q (Stone, IAEA, INDC(NDS)-0833, 2021). A site's number counts its element's sites in the structure's order.", "The gradient at Ni is less sure than the known error says. In our repeats of gradients over 0.3 × 10²¹ V/m² that passed our other checks, our DFT code's and VASP's sizes differed by over a quarter at 17 of 48 sites of Ni and 12 of 44 of Ir, against 4% of all others.", "The gradients are those of the magnetic state, whose order, uneven filling of the orbitals or slight distortion can give a site a gradient or an asymmetry that the structure's symmetry forbids. Where it makes a site's atoms differ, the largest is given. An NQR line leaves out the hyperfine field of that order, which would split it.", "The remaining notes are on the crystal's structure and ground state.", "r²SCAN puts the magnetic metals Cr, Fe and Co too low in energy beside many of their compounds, so one that has been made can seem unstable, most of all where that element is among its competing phases.", "r²SCAN can give a metal moments that are too large, or that the real one lacks, and can choose the wrong order."], "caution": "Some of these results are doubtful; see the notes after them.", "structure": {"cell": {"a": 3.011, "b": 20.699, "c": 4.099}, "sites": [["Ti", "4c", 0, 0.0509, 0.25], ["Ti", "4c", 0, 0.8427, 0.25], ["Co", "4c", 0, 0.2502, 0.25], ["Co", "4c", 0, 0.4464, 0.25], ["Ni", "4c", 0, 0.6477, 0.25]], "relaxed_in": "r²SCAN", "starting_structure": "a calculated one from the Alexandria database"}, "values": {"sites": {"Ti1": {"Vzz_1e21_V_per_m2": 0.57, "asymmetry": 0.34, "isotope": "49Ti", "quadrupole_coupling_size_MHz": 3.39, "highest_NQR_line_MHz": 0.719}, "Ti2": {"Vzz_1e21_V_per_m2": 1.6, "asymmetry": 0.54, "isotope": "49Ti", "quadrupole_coupling_size_MHz": 9.53, "highest_NQR_line_MHz": 1.98}, "Co1": {"Vzz_1e21_V_per_m2": 0.7, "asymmetry": 0.58, "Vzz_axis": "along a", "isotope": "59Co", "quadrupole_coupling_size_MHz": 7.07, "highest_NQR_line_MHz": 1.46}, "Co2": {"Vzz_1e21_V_per_m2": -1.19, "asymmetry": 0.04, "Vzz_axis": "along b", "isotope": "59Co", "quadrupole_coupling_size_MHz": 12.1, "highest_NQR_line_MHz": 2.59}, "Ni": {"Vzz_1e21_V_per_m2": 2.68, "asymmetry": 0.77, "isotope": "61Ni", "quadrupole_coupling_size_MHz": 10.5, "highest_NQR_line_MHz": 5.75}}}, "ground_state": {"method": "r²SCAN", "program": "our DFT code", "energy_above_hull_meV_per_atom": 94, "magnetic_order": "ferrimagnetic"}, "notes_on_the_results": {"notes": ["By Löwdin's projections, Co1's d orbitals hold 7.76 electrons, and dxy + dx²−y² − (dxz + dyz)/2 − dz² is +0.02, with z along the axis of Vzz; Co2's d orbitals hold 7.80 electrons, and dxy + dx²−y² − (dxz + dyz)/2 − dz² is −0.01, with z along the axis of Vzz. These counts move charge from anions to cations, so they compare only between sites with like neighbours, and to about 0.03 electron. A positive imbalance makes Vzz more positive, but uneven p orbitals, which aren't counted, often outweigh it.", "At Ti1, Ti2 and Ni, a coarser mesh of k-points may change the gradient by up to a quarter, or by 0.04 × 10²¹ V/m² where it is small."]}, "run_times": {"this_property": ["Our DFT code, r²SCAN single point with electric field gradients, 2 runs (10 atoms, spin-polarised): 48 s (1,980 k-points) and 3.9 min (3,600 k-points) on 16 vCPUs.", "Our DFT code, r²SCAN single point (10 atoms, 800 k-points, spin-polarised): 76 s on 16 vCPUs (Intel Xeon).", "Together these used 95 vCPU-minutes."]}}